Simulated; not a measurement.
{"formula": "In2Al", "space_group": "I4/mcm", "property": "plasma frequency and Fermi velocity", "method": {"name": "r²SCAN", "program": "The DFT code and BoltzTraP2 26.3.1", "known_error": "In our tests on 28 metals, its plasma frequencies missed the measured ones by 13% in the median and were mostly too high, most of all in the magnets Fe and FeSn, at 1.7 and 2.6 times the measured."}, "notes": ["BoltzTraP2 interpolated the bands from 936 irreducible k-points. The sums over the Fermi surface are at 300 K, without spin–orbit coupling. The plasma frequency is Drude's, unscreened. All electrons are taken to have one mean free path λ, which isn't calculated. Correlations that make electrons heavier are left out."], "values": {"plasma_frequency_eV": 8.7, "rms_fermi_velocity_1e5_m_per_s": 13.0, "resistivity_times_mean_free_path_1e-16_ohm_m2": 8.73, "lowest_plasma_frequency_eV": 8.61, "highest_plasma_frequency_eV": 8.88, "resistivity_times_mean_free_path_along_best_axis_1e-16_ohm_m2": 8.55, "resistivity_times_mean_free_path_along_worst_axis_1e-16_ohm_m2": 8.82}, "structure": {"cell": {"a": 7.082, "c": 5.586}, "sites": [["In", "8h", 0.155, 0.655, 0], ["Al", "4a", 0, 0, 0.25]], "relaxed_in": "r²SCAN", "starting_structure": "a calculated one from the Alexandria database"}, "ground_state": {"method": "r²SCAN", "program": "dft", "energy_above_hull_meV_per_atom": 96, "magnetic_order": "none"}, "notes_on_the_results": {"notes": ["The plasma frequency is 8.61 eV in the ab plane and 8.88 along c, with a root mean square of 8.70. On their own k-mesh, these sums have 0.40 states per eV and atom at the Fermi level.", "The resistivity times λ is 8.82 × 10⁻¹⁶ Ω m² in the ab plane and 8.55 along c, with a harmonic mean of 8.73."]}, "run_times": {"this_property": ["r²SCAN single point with band energies, 2 runs (6 atoms, 7×7×7 k-mesh): 11 s (bands at 150 k-points) and 13 s (bands at 60 k-points) on 4 vCPUs (Intel Xeon).", "r²SCAN single point with band energies, 5 runs (6 atoms, 7×7×7 k-mesh): from 4 s (bands at 320 k-points) to 18 s (bands at 936 k-points) on 16 vCPUs, summing to 52 s.", "BoltzTraP2, band interpolation and Boltzmann transport, 4 runs (6 atoms, 7 bands): from 9 s (60 irreducible k-points) to 13 s (936 irreducible k-points) on 4 vCPUs (AMD EPYC), summing to 41 s.", "Together these used 18 vCPU-minutes."]}}